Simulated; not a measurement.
{"formula": "WMo2", "space_group": "Fmmm", "property": "optical response and colour of a metal", "method": {"name": "r²SCAN", "program": "dft", "known_error": "In our tests on 21 metals, its reflectance near 633 nm missed the measured one by 4 percentage points in the median, but by 19 to 28 in copper, TiN and AuAl₂, and in an earlier test by 38 in VN."}, "notes": ["The spectrum is that of independent particles, without local fields or spin–orbit coupling. The free electrons' damping isn't calculated, but taken as 0.1 eV. The transitions between bands are smeared by 0.1 eV, and their lifetimes, which would smooth peaks and dips, are left out.", "A reflectance is a flat surface's at normal incidence, and the colour is that of its mirror reflection in daylight. They and ε are means over polarisations. The film is free-standing and has that mean ε, and the sunlight is AM1.5G. The sphere is far smaller than the wavelength, and a value for a range is a mean over photon energy.", "The lowest plasmon is taken as the first energy at which ε₁ rises through zero with an ε₂ under 2, or under 5 if that zero is sharp. The strongest peak of energy loss can lie far higher. Over 8 eV ε₁ often grazes zero, so the plasmon can be many eV wide, and another zero could have counted. Its energy hasn't been tested against measurement."], "values": {"unscreened_plasma_energy_of_free_electrons_eV": 7.92, "least_unscreened_plasma_energy_over_polarisations_eV": 7.59, "polarisation_of_plasmon_and_onset": "none, as they are those of the mean ε", "lowest_plasmon_eV": 10.91, "interband_onset_eV": null, "reflectance_percent": {"450 nm": 59, "550 nm": 58, "633 nm": 58, "650 nm": 58}, "permittivity_at_633_nm": {"ε1": 4.4, "ε2": 31}, "interband_ε2": {"0.5 eV": 25, "0.75 eV": 24, "1 eV": 22, "1.25 eV": 18, "1.5 eV": 20, "2 eV": 30, "3 eV": 24, "5 eV": 26}, "colour_CIELAB": {"L*": 81, "a*": 1, "b*": 0, "C*": 1}, "sunlight_absorbed_by_an_opaque_piece_percent": 35, "daylight_through_a_10_nm_film_percent": 15, "width_of_hyperbolic_range_eV": 0.0, "absorption_of_a_small_sphere_in_water_um2_per_um3": {"400 to 700 nm": 9.2, "700 to 1350 nm": 4.9}, "mean_interband_ε2_from_800_to_2500_nm": 21}, "structure": {"cell": {"a": 3.157, "b": 4.467, "c": 13.391}, "sites": [["W", "4a", 0, 0, 0], ["Mo", "8i", 0, 0, 0.3332]], "relaxed_in": "r²SCAN", "starting_structure": "a calculated one, made by putting other elements into a structure from the Materials Project or the Crystallography Open Database and relaxing it with the learned potential PET-OMat"}, "ground_state": {"method": "r²SCAN", "program": "dft", "energy_above_hull_meV_per_atom": 6, "magnetic_order": "none"}, "notes_on_the_results": {"notes": ["The free electrons' plasma energy is 7.92 eV (8.1 along a, 8.0 along b and 7.6 along c). The mean ε₁ first rises through zero at 1.50 eV, but with an ε₂ of 22 that is too damped to count as a plasmon. The lowest zero that is sharp, or has little loss, is the plasmon at 10.91 eV.", "Up to 8 eV, the mean ε₂ of the transitions between bands has local peaks of 30 at 2.0 eV and 26 at 4.8 eV. It is already over 1 at 0.3 eV, the lowest energy that is looked at, so no onset is given. A clear window, in which it stays under 1 just above the plasmon, is looked for only where the plasmon lies under 5 eV.", "Between 0.5 and 5 eV, a small sphere of it in water absorbs with its most prominent peak at 1.44 eV, where its cross-section for each volume is 7.2 μm² per μm³ and ε is −2.7 + 21i for the polarisation that absorbs most. By 5 eV that cross-section has risen further, to 20. The sphere's plasmon needs ε₁ near −3.5 and a small ε₂.", "From 2.70 eV to 3.03 eV, ε₁ is negative for one polarisation and positive for another, and that is the widest of several such stretches. But to count as hyperbolic it has to be larger in size than ε₂ in both, and no such range is 0.05 eV wide. Within that stretch it comes nearest at 2.74 eV, where ε is 1.4 + 29i along a, −1.2 + 28i along b and 0.42 + 27i along c."]}, "run_times": {"this_property": ["r²SCAN single point with independent-particle optics (3 atoms, 1,500 k-points, 31 empty bands): 3.5 min on 4 vCPUs (AMD EPYC)."]}}